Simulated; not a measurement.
{"film": "Rh", "face": "Rh(111)", "precursor": "Rh(EtCp)(cod)", "co_reactants": ["CH3CH2OH"], "abbreviations": {"EtCpH": "1-ethylcyclopentadiene, C7H10", "EtCp": "ethylcyclopentadienyl, C7H9", "cod": "1,5-cyclooctadiene, C8H12"}, "about": "A calculated cycle of thermal atomic layer deposition (ALD), in growth on one face of the film itself, so it says nothing of nucleation on another material. Its values are calculated, and use a measurement only where they say so. The precursor and the process may never have been tried, and volatility wasn't calculated. * marks an adsorbed species, (g) a gas and (s) a solid. Formulas show which atoms are joined, and no multiple bonds.", "caveat": "In rev-vdW-DF2's tests of this slab with Cl, CO and an adatom, a finer k-mesh than the energies' moved an energy of adsorption by up to 0.01 eV (0.6%), a wider cell (where the site was the same) by 0.04 eV (2.1%), and more held layers by 0.06 eV (3.0%), where the percentages are of those energies' mean size. The clean slab has no moment in rev-vdW-DF2, but r²SCAN+rVV10 has a magnetic state that is 3 meV an atom lower, which isn't used.", "series": ["Thermal ALD on Rh(111) with CH3CH2OH, in which the metal's precursor changes", "Thermal ALD on Rh(111) from Rh(EtCp)(cod), in which the co-reactant changes", "Thermal ALD from Rh(EtCp)(cod) and CH3CH2OH, in which the film or its face changes"], "conditions": "Rh(EtCp)(cod) at 10 Pa for 2 s, then CH3CH2OH at 100 Pa for 10 s, each followed by 5 s in vacuum.", "method": {"slab": "The slab was cut from the crystal at rev-vdW-DF2's lattice (a = 3.811 Å), and is 6.6 Å thick, with its lowest 50% of atoms held.", "dft": "Plane-wave PAW DFT in our DFT code. Each adsorbed fragment and each step was calculated alone on a slab about 11 to 14 Å wide. Learned potentials proposed poses and paths, and rev-vdW-DF2 gave the structures and the adsorbates' harmonic vibrations. r²SCAN+rVV10, optB88-vdW and RPBE are single points on those. optB88-vdW is close kin to rev-vdW-DF2, so their agreement shows little. RPBE has no dispersion, and can leave a molecule unbound on those structures, which acts as a false barrier to its landing, so its kinetics means little for bulky precursors.", "network": "The steps were listed by rule: the loss of each ligand, the scissions of small fragments, chosen transfers of H and of ligands, and the ways to volatile products. A step outside that list may be faster. A metal complex or silane that any of our cycles doses is taken only in the pose in which it lands, even where a step makes it on the face. Some have a form that is lower by 0.2 to about 2 eV, so such a step can be far too slow. A larger ligand breaks down only by the one or two routes that a rough search with the learned potential PET-MAD found easiest, and takes H in one order. That choice matters: for one Ru precursor, adding other cycles' carbon fragments cut the growth 7 to 600 times, and the precursor's own deposition thousands of times.", "rates": "Harmonic transition-state theory, on the adsorbates' own modes less a saddle's lowest, with those under 50 cm⁻¹ raised to that, and ideal gases with their full entropy. There's no tunnelling, and equivalent paths count once. Diffusion and a molecule's landing in its adsorbed state are assumed to have no barrier. An atom joins or leaves a solid, with no barrier, as a bare adatom. On a flat face a lone one usually lies well above the solid, so the last ligand may leave more easily at a real step or island. A metal atom can also do so with one of the face's O, as at a kink, and in a further run with one halogen. Either can give etching, which may or may not be real. Where DFT's layers of a compound film's own elements, or of Al or Zn, gather into islands, atoms also pass straight between those and the solids, which can speed etching as well as growth, though a step's values are a lone adatom's. Other atoms first have to leave theirs.", "simulation": "Our own mean-field rate equations, with 15 sites a nm² and nothing fitted to measurements, ran from the clean face for up to 100 cycles. Residues can go on building up for thousands, so even a growth that isn't marked as still changing may later fall, or stop. By-products never return, one with a metal, Si or B but no C or H leaves no faster than its vapour pressure in that functional allows (where it isn't also a reactant, and the calculated solids and 100 Pa of O2 can make it up; RPBE's is often many powers of ten above the others', and can give false etching), and the face keeps its structure. In a cycle, residues stay on top and block the face, and a solid that their chemical potentials favour is only noted. The precursor was also run by itself, on the steps that all its cycles on this face share, and once more with its metal's carbides, nitrides, oxides and phosphides free to grow and one atomic layer of the film within reach. Any carbon of its own can also become graphite, with no barrier, in a third such run, and in no other. In those three its own O, and its N except on a nitride, are crowded as its other fragments are. No other solid has a surface of its own, so the model can miss the growth of an oxide that ends a real window. The cycles ended sooner only where they repeated exactly, or were very slow to integrate. Any others are marked as still changing if their deposit varied by over 5% plus 0.005 atoms a nm² in the last 30, unless they swing. A swing's mean can depend on the time steps. Bare foreign adatoms that are under 1e-20 a site name no solid, unless the face also holds islands of them, or bare carbon chains.", "crowding": "A fragment's binding weakens as in DFT's layers of it, or of one with the same two or more atoms other than H, and steeply beyond the densest, which a small cell can make too sharp for a large ligand. Any other, and NH3, is raised by the layer's spreading pressure times its van der Waals footprint, and if it's volatile by at most its binding. Any attraction in DFT's layers is left out, unless single atoms gather into islands. A gas with a calculated vapour pressure counts as volatile above 1e-4 Pa, a sharp switch that can itself start or stop the growth. Only this cycle's own layers lend their curves, so another cycle on this face may crowd the same fragment differently. A molecule that may lie on top of the layer takes almost no room, so one that evaporates slowly can pile up past a layer. A metal complex's saddle is raised as its reactants are, and any other by the mean of its two sides. There are no hydrogen bonds between unlike species, so NH3 and H2O are hindered too much. In 5678 of our rev-vdW-DF2 calculations of a fragment or a saddle in a layer of another, made after this rule was chosen, the mean rise was 0.52 eV, and 0.80 eV by this rule, whose mean error was 0.50 eV (77% of the rises' mean size). 40% of those layers were of O, CO, Cl or F, and 75% on pure metals. A full layer can jam, since a step's products need their whole size in it, which can give a false lack of growth. Growth can be very sensitive to those sizes: making one residue 7% smaller cut one cycle's a hundredfold, and giving fragments that differ only in H their own sizes, in place of one, moved some onsets by over 200 K, in several functionals alike. The model also assumes that H crowds only H, that bare metal atoms crowd only each other, that a co-reactant's own O, N, halogen, Si, B, Al or Zn species crowd only each other (but for O beside a halide or oxide precursor), and that all the rest crowd each other. In DFT's layers those groups do crowd each other. The assumption stands in for a real layer's defects and for reactions on top of it, so the groups' amounts can add up to more than a real face holds. One further run has a single group. Where a layer was calculated in two cells, and its lone fragment binds more strongly in the wider one than in the narrower, that gain is left out, as is any smaller repulsion."}, "checks_against_measurements": ["This model missed our pass mark against published processes (70% of each outcome right, and temperatures within 50 K, better than guessing their median and 75% in order). So did an earlier version, whose cases guided its changes. It ran at its own doses, on flat faces, and is fitted to no case, but wasn't built blind to any. Growth counted, self-limited or not, at any temperature that the paper tried, unless one foreign solid stayed favoured. The figures are rev-vdW-DF2's. Its new cases are too few for a pass. Of 6 processes that grew the metal, it grew it in 3, but all of those are just old cases with one more dose. In 6 that grew an oxide or a nitride, it grew no metal, but nothing else either. For 7 precursors, its temperatures of decomposition were a mean 219 K from the published ones (42% of the absolute temperature; +162 K with its sign), or 120 K (23%; +40 K) if their carbon can become graphite, against 85 K for guessing their median. Many of the published ones are only upper bounds, and one is disputed. On the old cases, which are no test of the changes, it grew the metal in 19 of the 24 that did (RPBE in 4, and rev-vdW-DF2 in 2 if every adsorbate crowds every other), and wrongly in 3 of the 11 that didn't. It was off by 78 K (16%; +58 K) in 18 lowest reported temperatures of growth, against 47 K for guessing, and by 267 K (50%; +255 K) in 8 of decomposition, or 126 K (24%; +37 K) with graphite, against 86 K. Temperatures outside 50 to 650 °C count as those ends, and without graphite 9 of the 15 precursors didn't decompose below 650 °C. Most of the processes that grew the metal burn the ligands of Ru, Rh or Ir, and none confirms the model's growth from a chloride, or of a silicide or an aluminide.", "Against the tabulated enthalpies of 26 whole reactions of 12 precursors (halides, carbonyls and RuO₄), for each molecule of precursor, the mean absolute error was 1.57 eV (47% of the mean size) in rev-vdW-DF2, 1.59 (47%) in r²SCAN+rVV10, 1.94 (57%) in optB88-vdW and 1.76 (52%) in RPBE. Every one was too far uphill in every method, so the methods' spread doesn't show this error. VASP repeated three of them in all but RPBE, and was a further 0.05 to 0.36 eV uphill (2% to 13% of the error). In rev-vdW-DF2, 93 differences between them of over 0.3 eV (5.1 on average) were 15% off, and 95% had the right sign. So rev-vdW-DF2 missed our pass mark (0.5 eV and 15%). For 3 that burn two precursors' ligands, the mean absolute error was 5.53 eV (8.9% of the mean size) in rev-vdW-DF2, 4.46 (7.1%) in r²SCAN+rVV10, 5.67 (9.1%) in optB88-vdW and 4.88 (7.8%) in RPBE. So rev-vdW-DF2 missed our pass mark (the same).", "Against 15 barriers of small molecules on Ru, Rh, Ir and NiAl, derived from measurements (three are those of functionals that match molecular beams, one of them RPBE), the mean absolute error was 0.41 eV (46% of the mean size) in rev-vdW-DF2, 0.50 (55%) in r²SCAN+rVV10, 0.35 (39%) in optB88-vdW and 0.16 (18%) in RPBE. On average rev-vdW-DF2 put the 7 from the gas 0.56 eV (77%) too low, the 5 splittings on the surface 0.29 eV (31%) too low and the 3 recombinations 0.28 eV (22%) too high. In rev-vdW-DF2, 29 differences between them of over 0.2 eV (0.87 on average) were 58% off, and 86% had the right sign. So rev-vdW-DF2 missed our pass mark (0.2 eV and 25%, with differences under 50% off and 85% right in sign). RPBE met it. Trends between faces are barely tested. No measured case had a halogen, a precursor or a large ligand, or was on Mo or a silicide.", "Against 9 binding energies of H, O and small molecules on Ru, Rh and Ir, derived from measurements, the mean absolute error was 0.33 eV (29% of the mean size) in rev-vdW-DF2, 0.49 (43%) in r²SCAN+rVV10, 0.33 (29%) in optB88-vdW and 0.29 (25%) in RPBE. In rev-vdW-DF2, all of them were too strong. RPBE's error is mostly that of NH₃ and two alkanes, which it binds too weakly or not at all. In rev-vdW-DF2, 7 differences between them of over 0.2 eV (0.61 on average) were 25% off, and 100% had the right sign. So rev-vdW-DF2 missed our pass mark (0.2 eV and 25%, with differences under 50% off and 85% right in sign). Trends between faces are barely tested. No measured case had a halogen, a precursor or a large ligand, or was on Mo or a compound."], "this_network": {"fragments": 103, "steps": {"with a saddle": 137, "with no saddle on their lowest proposed path": 1, "with an estimated top": 2}, "layers": 12}, "how_steps_are_given": "Each functional's list is the reaction energy and the barrier (electronic, in eV), and log10 of the rate constant per second at 200, 300 and 400 °C. All are for the bare face, and count from reactants that lie apart, so crowding changes them. A rate is the constant times each reactant's coverage, and a landing's is for one site at its dose's pressure. The bonds and the prefactor are rev-vdW-DF2's, and the prefactor goes with the electronic barrier at 300 °C. The lists of fastest steps rank only scissions, chosen transfers and desorption, and not additions or most other reverse steps, which may be faster.", "cycle": {"simulation": "rev-vdW-DF2's at 400 °C", "outcome": "no growth of Rh, with solid C favoured", "route": "A closed route for one unit of film, which doesn't run at any useful rate. It's pieced together from the commonest steps in any of that simulation's cycles, with a preference for taking up a co-reactant and for ordinary by-products.", "net": {"reaction": "Rh(EtCp)(cod)(g) + 9/4 CH3CH2OH(g) → Rh(s) + 9/4 CH2CO(g) + 15/2 C2H4(g)", "electronic energy, and free energy at 200, 300 and 400 °C with each gas at 1 bar, in eV": {"rev-vdW-DF2": [7.59, 1.36, 0.22, -0.91], "r²SCAN+rVV10": [8.27, 2.03, 0.89, -0.24], "optB88-vdW": [7.18, 0.94, -0.2, -1.33], "RPBE": [5.38, -0.86, -2.0, -3.12]}, "agreement": "The functionals disagree on the sign at 300 °C, where they differ by up to 2.89 eV, or 349% of its mean size.", "by_other_methods": {"about": "Enthalpy at 298 K, partly from measurement. The gases and the solid's free atoms are in each method, in Gaussians, with rev-vdW-DF2's vibrations. The atoms condense by their elements' measured enthalpies of sublimation (CRC Handbook, 2000), and a compound forms from its elements in rev-vdW-DF2. It has no spin–orbit coupling, whose lowering of a heavy atom would put deposition further downhill. No rate or simulation uses it. Against the tabulated enthalpies of 12 reductions of gaseous halides and oxides by H₂, the mean absolute error was 0.46 eV (20% of the mean size) in ωB97M-V, 0.55 (23%) in ωB97M(2) and 0.35 (15%) in CCSD(T). So ωB97M-V missed our pass mark (0.5 eV and 15%). On the 26 reactions by which the slabs' methods were checked, the mean absolute error was 0.72 eV (21% of the mean size) in ωB97M-V, 0.85 (25%) in ωB97M(2) and 0.32 (9.4%) in CCSD(T). On the 3 that burn ligands, the mean absolute error was 1.68 eV (2.7% of the mean size) in ωB97M-V, 1.68 (2.7%) in ωB97M(2) and 0.32 (2.1%) in CCSD(T) (on the 1 that gave a value). No scored case had Rh or Ir.", "enthalpy_at_25_°C_eV": {"CCSD(T)": 7.01, "ωB97M-V": 6.5, "ωB97M(2)": 7.43}}}, "doses": [{"dose": "Rh(EtCp)(cod)", "sum": "Rh(EtCp)(cod)(g) + 35/6 CCHCHC* + 13/3 H* → Rh(s) + 7/3 CCHCHC(C)CHC* + 15/2 C2H4(g) + 7/2 C2*", "steps": [{"step": "Rh(EtCp)(cod)(g) → Rh(EtCp)(cod)*", "rev-vdW-DF2": [-1.56, 0.0, 3.7, 3.6, 3.6], "r²SCAN+rVV10": [-1.96, 0.0, 3.7, 3.6, 3.6], "optB88-vdW": [-1.63, 0.0, 3.7, 3.6, 3.6], "RPBE": [0.37, 0.37, -5.2, -4.4, -3.8]}, {"step": "Rh(EtCp)(cod)* → Rh(cyclo[C(CHCH3)CHCHCHCH])(cod)* + H*", "rev-vdW-DF2": [-1.87, 0.33, 10.4, 10.8, 11.1], "r²SCAN+rVV10": [-2.1, 0.25, 11.3, 11.5, 11.7], "optB88-vdW": [-1.77, 0.48, 8.8, 9.5, 10.0], "RPBE": [-0.56, 0.69, 6.6, 7.6, 8.4], "bonds_at_the_saddle": "C–H 1.43 Å", "log10_prefactor": 13.7}, {"step": "Rh(cyclo[C(CHCH3)CHCHCHCH])(cod)* → Rh(cod)* + cyclo[C(CHCH3)CHCHCHCH]*", "rev-vdW-DF2": [-0.7, 0.05, 12.8, 12.9, 12.9], "r²SCAN+rVV10": [-0.78, 0.04, 12.9, 13.0, 13.0], "optB88-vdW": [-0.7, 0.05, 12.8, 12.9, 13.0], "RPBE": [-1.11, 0.03, 13.0, 13.1, 13.1], "bonds_at_the_saddle": "Rh–C 2.34 Å", "log10_prefactor": 13.3}, {"step": "Rh(cod)* → Rh(cyclo[CH2CH2CHCHCH2CHCHCH])* + H*", "rev-vdW-DF2": [0.12, 0.98, 3.3, 4.9, 6.0], "r²SCAN+rVV10": [0.09, 0.9, 4.1, 5.5, 6.6], "optB88-vdW": [0.18, 1.06, 2.4, 4.2, 5.4], "RPBE": [0.2, 1.36, -0.8, 1.5, 3.2], "bonds_at_the_saddle": "C–H 1.18 Å", "log10_prefactor": 13.5}, {"step": "Rh(cyclo[CH2CH2CHCHCH2CHCHCH])* → Rh* + cyclo[CH2CH2CHCHCH2CHCHCH]*", "note": "Its top is the highest of several saddles.", "rev-vdW-DF2": [0.19, 1.14, 1.4, 3.3, 4.5], "r²SCAN+rVV10": [-0.02, 1.01, 2.8, 4.4, 5.5], "optB88-vdW": [0.3, 1.21, 0.6, 2.6, 4.0], "RPBE": [1.02, 1.96, -7.3, -4.0, -1.6], "bonds_at_the_saddle": "Rh–C 2.02 Å", "log10_prefactor": 13.3}, {"step": "cyclo[CH2CH2CHCHCH2CHCHCH]* → cyclo[CH2CHCHCHCH2CHCHCH]* + H*", "rev-vdW-DF2": [-0.43, 0.4, 9.9, 10.5, 10.9], "r²SCAN+rVV10": [-0.5, 0.38, 10.1, 10.6, 11.0], "optB88-vdW": [-0.34, 0.5, 8.9, 9.6, 10.2], "RPBE": [-0.25, 0.55, 8.4, 9.2, 9.8], "bonds_at_the_saddle": "C–H 1.48 Å", "log10_prefactor": 14.0}, {"step": "cyclo[CH2CHCHCHCH2CHCHCH]* → cyclo[CCHCH2CHCHCHCH2CH]* + H*", "rev-vdW-DF2": [0.06, 0.55, 8.6, 9.4, 10.0], "r²SCAN+rVV10": [0.03, 0.55, 8.5, 9.3, 9.9], "optB88-vdW": [0.13, 0.62, 7.8, 8.7, 9.4], "RPBE": [0.11, 0.61, 7.9, 8.8, 9.5], "bonds_at_the_saddle": "C–H 1.62 Å", "log10_prefactor": 14.2}, {"step": "cyclo[CCHCH2CHCHCHCH2CH]* → cyclo[CCCH2CHCHCHCH2CH]* + H*", "rev-vdW-DF2": [-0.12, 0.45, 9.4, 10.1, 10.5], "r²SCAN+rVV10": [-0.14, 0.46, 9.3, 10.0, 10.4], "optB88-vdW": [-0.06, 0.51, 8.8, 9.5, 10.1], "RPBE": [-0.08, 0.5, 8.9, 9.6, 10.1], "bonds_at_the_saddle": "C–H 1.57 Å", "log10_prefactor": 14.0}, {"step": "cyclo[CCCH2CHCHCHCH2CH]* → cyclo[CCCH2CHCHCCH2CH]* + H*", "rev-vdW-DF2": [-0.08, 0.58, 8.2, 9.0, 9.6], "r²SCAN+rVV10": [-0.11, 0.59, 8.0, 8.9, 9.5], "optB88-vdW": [0.08, 0.73, 6.6, 7.7, 8.5], "RPBE": [0.13, 0.79, 6.0, 7.2, 8.1], "bonds_at_the_saddle": "C–H 1.52 Å", "log10_prefactor": 14.1}, {"step": "cyclo[CCCH2CHCHCCH2CH]* → cyclo[CCCH2CHCHCCHCH]* + H*", "rev-vdW-DF2": [-0.29, 0.53, 9.0, 9.7, 10.3], "r²SCAN+rVV10": [-0.36, 0.49, 9.4, 10.1, 10.6], "optB88-vdW": [-0.18, 0.66, 7.6, 8.6, 9.3], "RPBE": [-0.19, 0.64, 7.9, 8.8, 9.5], "bonds_at_the_saddle": "C–H 1.49 Å", "log10_prefactor": 14.4}, {"step": "cyclo[CCCH2CHCHCCHCH]* → cyclo[CCCHCHCCHCHCH]* + H*", "rev-vdW-DF2": [-0.32, 0.69, 7.0, 8.1, 8.8], "r²SCAN+rVV10": [-0.42, 0.64, 7.4, 8.4, 9.2], "optB88-vdW": [-0.28, 0.76, 6.1, 7.4, 8.3], "RPBE": [-0.28, 0.75, 6.2, 7.5, 8.3], "bonds_at_the_saddle": "C–H 1.48 Å", "log10_prefactor": 14.1}, {"step": "cyclo[CCCHCHCCHCHCH]* → CCHCHCHCCHCHC*", "rev-vdW-DF2": [-0.56, 0.98, 3.1, 4.8, 6.1], "r²SCAN+rVV10": [-0.74, 0.96, 3.2, 4.9, 6.2], "optB88-vdW": [-0.52, 1.02, 2.5, 4.4, 5.7], "RPBE": [-0.53, 1.0, 2.8, 4.6, 5.9], "bonds_at_the_saddle": "C–C 1.95 Å", "log10_prefactor": 13.4}, {"step": "cyclo[C(CHCH3)CHCHCHCH]* → cyclo[C(CHCH2)CHCHCHCH]* + H*", "rev-vdW-DF2": [-0.15, 0.6, 7.4, 8.3, 9.0], "r²SCAN+rVV10": [-0.24, 0.57, 7.7, 8.6, 9.2], "optB88-vdW": [-0.04, 0.71, 6.2, 7.4, 8.2], "RPBE": [0.04, 0.75, 5.9, 7.1, 7.9], "bonds_at_the_saddle": "C–H 1.34 Å", "log10_prefactor": 13.6}, {"step": "cyclo[C(CHCH2)CHCHCHCH]* → cyclo[C(CHCH)CHCHCHCH]* + H*", "rev-vdW-DF2": [0.0, 0.54, 8.7, 9.5, 10.0], "r²SCAN+rVV10": [-0.07, 0.51, 9.0, 9.7, 10.2], "optB88-vdW": [0.11, 0.64, 7.6, 8.5, 9.2], "RPBE": [0.12, 0.66, 7.4, 8.4, 9.1], "bonds_at_the_saddle": "C–H 1.61 Å", "log10_prefactor": 14.2}, {"step": "cyclo[C(CHCH)CHCHCHCH]* → cyclo[C(CHC)CHCHCHCH]* + H*", "rev-vdW-DF2": [0.0, 0.55, 8.5, 9.3, 9.9], "r²SCAN+rVV10": [-0.05, 0.56, 8.4, 9.3, 9.9], "optB88-vdW": [0.05, 0.62, 7.8, 8.8, 9.4], "RPBE": [0.02, 0.59, 8.0, 9.0, 9.6], "bonds_at_the_saddle": "C–H 1.59 Å", "log10_prefactor": 14.2}, {"step": "CCHCHCHCCHCHC* → CHCHCHC* + CCHCHC*", "rev-vdW-DF2": [0.26, 1.37, -0.4, 2.1, 3.9], "r²SCAN+rVV10": [0.2, 1.45, -1.3, 1.3, 3.2], "optB88-vdW": [0.35, 1.34, -0.1, 2.3, 4.1], "RPBE": [0.24, 1.23, 1.1, 3.3, 4.9], "bonds_at_the_saddle": "C–C 1.98 Å", "log10_prefactor": 14.1}, {"step": "cyclo[C(CHC)CHCHCHCH]* → CHCHCHCHCCHC*", "rev-vdW-DF2": [0.27, 1.13, 1.5, 3.5, 4.9], "r²SCAN+rVV10": [0.23, 1.18, 0.9, 3.1, 4.5], "optB88-vdW": [0.34, 1.2, 0.8, 2.9, 4.4], "RPBE": [0.34, 1.2, 0.7, 2.9, 4.4], "bonds_at_the_saddle": "C–C 1.96 Å", "log10_prefactor": 13.5}, {"step": "CHCHCHCHCCHC* → CHCHCCHC* + C2H2*", "rev-vdW-DF2": [0.34, 1.16, 1.3, 3.4, 4.8], "r²SCAN+rVV10": [0.24, 1.17, 1.2, 3.3, 4.8], "optB88-vdW": [0.34, 1.23, 0.5, 2.8, 4.3], "RPBE": [0.26, 1.23, 0.6, 2.8, 4.3], "bonds_at_the_saddle": "C–C 1.99 Å", "log10_prefactor": 13.6}, {"step": "CHCHCCHC* → CCHCCHC* + H*", "rev-vdW-DF2": [0.3, 0.76, 6.4, 7.7, 8.5], "r²SCAN+rVV10": [0.26, 0.78, 6.3, 7.5, 8.4], "optB88-vdW": [0.38, 0.86, 5.4, 6.8, 7.8], "RPBE": [0.35, 0.84, 5.6, 7.0, 7.9], "bonds_at_the_saddle": "C–H 1.63 Å", "log10_prefactor": 14.4}, {"step": "CCHCCHC* → CHCCHC* + C*", "rev-vdW-DF2": [-0.06, 1.15, 1.4, 3.5, 5.0], "r²SCAN+rVV10": [-0.2, 1.18, 1.1, 3.2, 4.7], "optB88-vdW": [0.0, 1.19, 1.0, 3.2, 4.7], "RPBE": [0.02, 1.21, 0.7, 2.9, 4.5], "bonds_at_the_saddle": "C–C 2.06 Å", "log10_prefactor": 13.6}, {"step": "CHCHCHC* → CCHCHC* + H*", "rev-vdW-DF2": [-0.25, 0.33, 10.8, 11.2, 11.5], "r²SCAN+rVV10": [-0.31, 0.3, 11.0, 11.4, 11.7], "optB88-vdW": [-0.21, 0.38, 10.2, 10.7, 11.1], "RPBE": [-0.23, 0.36, 10.4, 10.9, 11.3], "bonds_at_the_saddle": "C–H 1.57 Å", "log10_prefactor": 14.1}, {"step": "CCHCHC* → CHCHC* + C*", "times": "11/2", "rev-vdW-DF2": [0.54, 1.53, -2.7, 0.0, 2.0], "r²SCAN+rVV10": [0.39, 1.54, -2.8, 0.0, 1.9], "optB88-vdW": [0.56, 1.56, -3.1, -0.3, 1.7], "RPBE": [0.59, 1.58, -3.3, -0.4, 1.6], "bonds_at_the_saddle": "C–C 2.08 Å", "log10_prefactor": 13.5}, {"step": "CHCCHC* → CCHC* + CH*", "rev-vdW-DF2": [0.07, 1.31, -0.7, 1.7, 3.3], "r²SCAN+rVV10": [0.02, 1.33, -0.9, 1.5, 3.2], "optB88-vdW": [0.11, 1.32, -0.7, 1.6, 3.3], "RPBE": [0.08, 1.28, -0.3, 2.0, 3.6], "bonds_at_the_saddle": "C–C 2.36 Å", "log10_prefactor": 13.2}, {"step": "CHCHC* → CCHC* + H*", "times": "11/2", "rev-vdW-DF2": [0.23, 0.75, 6.4, 7.6, 8.4], "r²SCAN+rVV10": [0.19, 0.75, 6.4, 7.6, 8.4], "optB88-vdW": [0.32, 0.84, 5.5, 6.8, 7.8], "RPBE": [0.29, 0.81, 5.8, 7.1, 8.0], "bonds_at_the_saddle": "C–H 1.63 Å", "log10_prefactor": 14.2}, {"step": "CCHC* → CHC* + C*", "times": "13/2", "rev-vdW-DF2": [-0.02, 1.13, 2.1, 4.2, 5.6], "r²SCAN+rVV10": [-0.18, 1.13, 2.2, 4.2, 5.6], "optB88-vdW": [0.04, 1.13, 2.2, 4.2, 5.6], "RPBE": [0.07, 1.18, 1.6, 3.7, 5.2], "bonds_at_the_saddle": "C–C 2.15 Å", "log10_prefactor": 14.1}, {"step": "CHC* + H* → C2H2*", "times": "13/2", "rev-vdW-DF2": [-0.27, 0.7, 6.0, 7.3, 8.3], "r²SCAN+rVV10": [-0.17, 0.75, 5.4, 6.8, 7.8], "optB88-vdW": [-0.4, 0.7, 6.0, 7.3, 8.3], "RPBE": [-0.39, 0.7, 6.0, 7.3, 8.2], "bonds_at_the_saddle": "C–H 1.61 Å", "log10_prefactor": 13.5}, {"step": "C2H2* + H* → CH2CH*", "times": "15/2", "rev-vdW-DF2": [0.42, 0.63, 6.1, 7.3, 8.2], "r²SCAN+rVV10": [0.46, 0.67, 5.7, 7.0, 7.9], "optB88-vdW": [0.37, 0.64, 6.0, 7.3, 8.1], "RPBE": [0.35, 0.62, 6.2, 7.4, 8.3], "bonds_at_the_saddle": "C–H 1.50 Å", "log10_prefactor": 12.9}, {"step": "CH2CH* + H* → C2H4*", "times": "15/2", "rev-vdW-DF2": [0.07, 0.52, 7.1, 8.2, 8.9], "r²SCAN+rVV10": [0.17, 0.62, 6.1, 7.3, 8.2], "optB88-vdW": [-0.08, 0.48, 7.6, 8.6, 9.3], "RPBE": [-0.13, 0.49, 7.5, 8.5, 9.2], "bonds_at_the_saddle": "C–H 1.61 Å", "log10_prefactor": 12.8}, {"step": "C2H4* → C2H4(g)", "times": "15/2", "rev-vdW-DF2": [1.26, 1.26, 3.3, 5.4, 6.9], "r²SCAN+rVV10": [1.49, 1.49, 0.7, 3.3, 5.1], "optB88-vdW": [1.23, 1.23, 3.6, 5.7, 7.2], "RPBE": [0.51, 0.51, 11.2, 12.0, 12.5], "log10_prefactor": 16.5}, {"step": "C* + H* → CH*", "times": "4/3", "rev-vdW-DF2": [-0.28, 0.74, 5.5, 6.9, 7.8], "r²SCAN+rVV10": [-0.17, 0.82, 4.7, 6.2, 7.3], "optB88-vdW": [-0.35, 0.74, 5.5, 6.9, 7.9], "RPBE": [-0.37, 0.73, 5.6, 7.0, 8.0], "bonds_at_the_saddle": "C–H 1.61 Å", "log10_prefactor": 13.4}, {"step": "CCHCHC* + CH* → CHCCHCHC*", "times": "7/3", "rev-vdW-DF2": [0.42, 1.25, -0.3, 2.0, 3.7], "r²SCAN+rVV10": [0.61, 1.41, -2.0, 0.6, 2.5], "optB88-vdW": [0.27, 1.16, 0.6, 2.8, 4.4], "RPBE": [0.22, 1.1, 1.2, 3.3, 4.8], "bonds_at_the_saddle": "C–C 2.35 Å", "log10_prefactor": 13.0}, {"step": "CHCCHCHC* + C* → CCHCHCCHC*", "times": "7/3", "rev-vdW-DF2": [-0.24, 1.1, 1.0, 3.1, 4.5], "r²SCAN+rVV10": [-0.23, 1.2, -0.1, 2.2, 3.8], "optB88-vdW": [-0.16, 1.07, 1.3, 3.3, 4.7], "RPBE": [-0.08, 1.08, 1.2, 3.2, 4.7], "bonds_at_the_saddle": "C–C 2.15 Å", "log10_prefactor": 12.7}, {"step": "CCHCHCCHC* + C* → CCHCHC(C)CHC*", "times": "7/3", "rev-vdW-DF2": [-0.17, 1.01, 2.2, 4.1, 5.4], "r²SCAN+rVV10": [0.02, 1.21, 0.1, 2.4, 4.0], "optB88-vdW": [-0.27, 0.92, 3.2, 4.9, 6.2], "RPBE": [-0.36, 0.86, 3.8, 5.4, 6.6], "bonds_at_the_saddle": "C–C 2.33 Å", "log10_prefactor": 13.0}, {"step": "2 C* → C2*", "times": "7/2", "rev-vdW-DF2": [0.73, 1.74, -5.2, -2.0, 0.2], "r²SCAN+rVV10": [0.9, 1.87, -6.6, -3.1, -0.7], "optB88-vdW": [0.69, 1.71, -4.9, -1.7, 0.5], "RPBE": [0.64, 1.68, -4.6, -1.5, 0.7], "bonds_at_the_saddle": "C–C 2.29 Å", "log10_prefactor": 13.3}, {"step": "Rh* → Rh(s)", "reaction_energy_eV": {"rev-vdW-DF2": -1.55, "r²SCAN+rVV10": -1.62, "optB88-vdW": -1.47, "RPBE": -1.36}}]}, {"dose": "CH3CH2OH", "sum": "7/3 CCHCHC(C)CHC* + 9/4 CH3CH2OH(g) + 7/2 C2* → 9/4 CH2CO(g) + 35/6 CCHCHC* + 13/3 H*", "steps": [{"step": "CCHCHC(C)CHC* → CCHCHCCHC* + C*", "times": "7/3", "rev-vdW-DF2": [0.17, 1.19, 0.7, 2.9, 4.4], "r²SCAN+rVV10": [-0.02, 1.19, 0.7, 2.8, 4.4], "optB88-vdW": [0.27, 1.19, 0.7, 2.9, 4.4], "RPBE": [0.36, 1.22, 0.4, 2.6, 4.1], "bonds_at_the_saddle": "C–C 2.33 Å", "log10_prefactor": 13.3}, {"step": "CCHCHCCHC* → CHCCHCHC* + C*", "times": "7/3", "rev-vdW-DF2": [0.24, 1.34, -0.4, 2.0, 3.8], "r²SCAN+rVV10": [0.23, 1.43, -1.3, 1.3, 3.1], "optB88-vdW": [0.16, 1.23, 0.8, 3.0, 4.6], "RPBE": [0.08, 1.16, 1.5, 3.6, 5.1], "bonds_at_the_saddle": "C–C 2.15 Å", "log10_prefactor": 13.8}, {"step": "CHCCHCHC* → CCHCHC* + CH*", "times": "7/3", "rev-vdW-DF2": [-0.42, 0.83, 4.2, 5.6, 6.7], "r²SCAN+rVV10": [-0.61, 0.8, 4.5, 5.9, 6.9], "optB88-vdW": [-0.27, 0.89, 3.6, 5.1, 6.3], "RPBE": [-0.22, 0.88, 3.6, 5.2, 6.3], "bonds_at_the_saddle": "C–C 2.35 Å", "log10_prefactor": 13.0}, {"step": "CH3CH2OH(g) → CH3CH2OH*", "times": "9/4", "rev-vdW-DF2": [-0.75, 0.0, 5.1, 5.0, 5.0], "r²SCAN+rVV10": [-0.95, 0.0, 5.1, 5.0, 5.0], "optB88-vdW": [-0.81, 0.0, 5.1, 5.0, 5.0], "RPBE": [0.05, 0.05, 0.6, 0.9, 1.2]}, {"step": "CH3CH2OH* → CH3CHOH* + H*", "times": "9/4", "rev-vdW-DF2": [-0.14, 0.68, 7.4, 8.4, 9.1], "r²SCAN+rVV10": [-0.23, 0.71, 7.0, 8.1, 8.8], "optB88-vdW": [-0.05, 0.77, 6.4, 7.6, 8.4], "RPBE": [0.11, 0.73, 6.8, 7.9, 8.7], "bonds_at_the_saddle": "C–H 1.54 Å", "log10_prefactor": 14.3}, {"step": "CH3CHOH* → CH3COH* + H*", "times": "9/4", "rev-vdW-DF2": [-0.32, 0.36, 10.2, 10.6, 11.0], "r²SCAN+rVV10": [-0.33, 0.31, 10.7, 11.1, 11.3], "optB88-vdW": [-0.25, 0.47, 9.0, 9.7, 10.2], "RPBE": [-0.41, 0.5, 8.7, 9.5, 10.0], "bonds_at_the_saddle": "C–H 1.49 Å", "log10_prefactor": 13.9}, {"step": "CH3COH* → CH3CO* + H*", "times": "9/4", "rev-vdW-DF2": [-0.59, 0.46, 10.0, 10.5, 10.9], "r²SCAN+rVV10": [-0.71, 0.5, 9.6, 10.2, 10.7], "optB88-vdW": [-0.57, 0.49, 9.7, 10.3, 10.7], "RPBE": [-0.47, 0.53, 9.3, 9.9, 10.5], "bonds_at_the_saddle": "O–H 1.40 Å", "log10_prefactor": 14.6}, {"step": "CH3CO* → CH2CO* + H*", "times": "9/4", "rev-vdW-DF2": [0.13, 0.73, 5.7, 6.8, 7.6], "r²SCAN+rVV10": [0.04, 0.68, 6.3, 7.3, 8.0], "optB88-vdW": [0.26, 0.86, 4.3, 5.6, 6.6], "RPBE": [0.43, 1.0, 2.9, 4.5, 5.6], "bonds_at_the_saddle": "C–H 1.52 Å", "log10_prefactor": 13.2}, {"step": "CH2CO* → CH2CO(g)", "times": "9/4", "rev-vdW-DF2": [1.78, 1.78, -0.5, 2.7, 4.9], "r²SCAN+rVV10": [2.08, 2.08, -3.7, 0.0, 2.6], "optB88-vdW": [1.71, 1.71, 0.2, 3.3, 5.4], "RPBE": [0.81, 0.81, 9.8, 11.2, 12.1], "log10_prefactor": 18.3}, {"step": "CH* → C* + H*", "times": "7/3", "rev-vdW-DF2": [0.28, 1.03, 3.5, 5.2, 6.4], "r²SCAN+rVV10": [0.17, 0.98, 3.9, 5.6, 6.8], "optB88-vdW": [0.35, 1.09, 2.8, 4.6, 5.9], "RPBE": [0.37, 1.1, 2.7, 4.5, 5.9], "bonds_at_the_saddle": "C–H 1.61 Å", "log10_prefactor": 14.2}, {"step": "C2* + H* → CHC*", "times": "7/2", "rev-vdW-DF2": [-0.56, 0.76, 5.5, 6.9, 7.9], "r²SCAN+rVV10": [-0.49, 0.82, 4.8, 6.4, 7.4], "optB88-vdW": [-0.6, 0.76, 5.5, 6.9, 7.9], "RPBE": [-0.59, 0.76, 5.5, 6.9, 7.9], "bonds_at_the_saddle": "C–H 1.63 Å", "log10_prefactor": 13.6}, {"step": "CHC* + C* → CCHC*", "times": "7/2", "rev-vdW-DF2": [0.02, 1.15, 0.9, 3.1, 4.6], "r²SCAN+rVV10": [0.18, 1.31, -0.7, 1.7, 3.4], "optB88-vdW": [-0.04, 1.09, 1.6, 3.6, 5.0], "RPBE": [-0.07, 1.11, 1.4, 3.4, 4.9], "bonds_at_the_saddle": "C–C 2.15 Å", "log10_prefactor": 13.2}, {"step": "CCHC* + H* → CHCHC*", "times": "7/2", "rev-vdW-DF2": [-0.23, 0.52, 7.6, 8.6, 9.3], "r²SCAN+rVV10": [-0.19, 0.57, 7.2, 8.2, 9.0], "optB88-vdW": [-0.32, 0.52, 7.6, 8.6, 9.3], "RPBE": [-0.29, 0.52, 7.6, 8.6, 9.3], "bonds_at_the_saddle": "C–H 1.63 Å", "log10_prefactor": 13.2}, {"step": "CHCHC* + C* → CCHCHC*", "times": "7/2", "rev-vdW-DF2": [-0.54, 0.99, 2.3, 4.2, 5.5], "r²SCAN+rVV10": [-0.39, 1.15, 0.7, 2.8, 4.3], "optB88-vdW": [-0.56, 1.0, 2.2, 4.1, 5.4], "RPBE": [-0.59, 0.99, 2.4, 4.2, 5.5], "bonds_at_the_saddle": "C–C 2.08 Å", "log10_prefactor": 12.9}]}]}, "competing_reactions": {"fastest_steps_of_each_reactant_and_ligand": {"Rh(EtCp)(cod)*": [{"step": "Rh(EtCp)(cod)* → Rh(cyclo[C(CHCH3)CHCHCHCH])(cod)* + H*", "values": "as above"}, {"step": "Rh(EtCp)(cod)* → Rh(cyclo[CH2CH2CHCHCH2CHCHCH])(EtCp)* + H*", "rev-vdW-DF2": [-1.77, 0.65, 7.1, 8.1, 8.8], "r²SCAN+rVV10": [-2.12, 0.65, 7.1, 8.1, 8.8], "optB88-vdW": [-1.59, 0.65, 7.0, 8.0, 8.7], "RPBE": [-0.25, 0.82, 5.3, 6.6, 7.5], "bonds_at_the_saddle": "C–H 1.57 Å", "log10_prefactor": 13.8}, {"step": "Rh(EtCp)(cod)* → Rh(cod)* + (EtCp)*", "note": "Its top isn't a converged saddle, but is held where a learned potential's was.", "rev-vdW-DF2": [-2.12, 0.65, 5.8, 6.9, 7.8], "r²SCAN+rVV10": [-2.32, 0.65, 5.7, 6.9, 7.7], "optB88-vdW": [-2.09, 0.7, 5.2, 6.5, 7.4], "RPBE": [-1.4, 0.75, 4.7, 6.0, 7.0], "log10_prefactor": 12.6}, {"step": "Rh(EtCp)(cod)* → Rh(EtCp)(cod)(g)", "rev-vdW-DF2": [1.56, 1.56, 1.2, 4.0, 6.0], "r²SCAN+rVV10": [1.96, 1.96, -3.0, 0.5, 3.0], "optB88-vdW": [1.63, 1.63, 0.5, 3.5, 5.5], "RPBE": [-0.37, 0.0, 13.0, 13.1, 13.1], "log10_prefactor": 17.8}], "CH3CH2OH*": [{"step": "CH3CH2OH* → CH3CH2OH(g)", "rev-vdW-DF2": [0.75, 0.75, 8.9, 10.1, 11.0], "r²SCAN+rVV10": [0.95, 0.95, 6.8, 8.4, 9.5], "optB88-vdW": [0.81, 0.81, 8.3, 9.6, 10.5], "RPBE": [-0.05, 0.0, 13.0, 13.1, 13.1], "log10_prefactor": 16.8}, {"step": "CH3CH2OH* → CH3CHOH* + H*", "values": "as above"}, {"step": "CH3CH2OH* → CH3CH2O* + H*", "rev-vdW-DF2": [-0.24, 0.8, 6.5, 7.6, 8.4], "r²SCAN+rVV10": [-0.34, 0.84, 6.0, 7.2, 8.0], "optB88-vdW": [-0.19, 0.85, 6.0, 7.2, 8.0], "RPBE": [-0.02, 0.95, 4.9, 6.2, 7.2], "bonds_at_the_saddle": "O–H 1.54 Å", "log10_prefactor": 14.6}], "(EtCp)*": [{"step": "(EtCp)* → cyclo[C(CHCH3)CHCHCHCH]* + H*", "rev-vdW-DF2": [-0.46, 0.34, 10.3, 10.8, 11.2], "r²SCAN+rVV10": [-0.56, 0.31, 10.7, 11.1, 11.4], "optB88-vdW": [-0.39, 0.43, 9.4, 10.1, 10.5], "RPBE": [-0.27, 0.48, 8.9, 9.7, 10.2], "bonds_at_the_saddle": "C–H 1.42 Å", "log10_prefactor": 13.8}], "cod*": [{"step": "cod* → cyclo[CH2CH2CHCHCH2CHCHCH]* + H*", "rev-vdW-DF2": [-0.63, 0.23, 11.5, 11.7, 11.9], "r²SCAN+rVV10": [-0.7, 0.22, 11.5, 11.7, 11.9], "optB88-vdW": [-0.54, 0.31, 10.6, 11.0, 11.3], "RPBE": [-0.46, 0.35, 10.1, 10.6, 11.0], "bonds_at_the_saddle": "C–H 1.33 Å", "log10_prefactor": 13.7}, {"step": "cod* → cod(g)", "rev-vdW-DF2": [2.06, 2.06, -3.5, 0.4, 3.1], "r²SCAN+rVV10": [2.57, 2.57, -9.0, -4.1, -0.8], "optB88-vdW": [1.95, 1.95, -2.3, 1.3, 3.9], "RPBE": [-0.06, 0.0, 13.0, 13.1, 13.1], "log10_prefactor": 18.5}]}, "the_precursor_alone": {"about": "One dose and purge of the precursor on the clean face at 400 °C, in rev-vdW-DF2's simulation.", "gases_given_off_less_taken_up_per_nm2": {"H2(g)": 8.6, "Rh(EtCp)(cod)(g)": -1.2}, "left_on_each_nm2": {"CCHCHC(C)CHC*": 1.5, "CCHCHCHC*": 0.98, "CCHCHC*": 0.88}, "one_of_its_routes": "Rh(EtCp)(cod)(g) → Rh(s) + CCHCHC(C)CHC* + 2 CCHCHC* + 7 H2(g)", "steps": [{"step": "Rh(EtCp)(cod)(g) → Rh(EtCp)(cod)*", "values": "as above"}, {"step": "Rh(EtCp)(cod)* → Rh(cyclo[C(CHCH3)CHCHCHCH])(cod)* + H*", "values": "as above"}, {"step": "Rh(cyclo[C(CHCH3)CHCHCHCH])(cod)* → Rh(cod)* + cyclo[C(CHCH3)CHCHCHCH]*", "values": "as above"}, {"step": "Rh(cod)* → Rh(cyclo[CH2CH2CHCHCH2CHCHCH])* + H*", "values": "as above"}, {"step": "Rh(cyclo[CH2CH2CHCHCH2CHCHCH])* → Rh* + cyclo[CH2CH2CHCHCH2CHCHCH]*", "values": "as above"}, {"step": "cyclo[CH2CH2CHCHCH2CHCHCH]* → cyclo[CH2CHCHCHCH2CHCHCH]* + H*", "values": "as above"}, {"step": "cyclo[CH2CHCHCHCH2CHCHCH]* → cyclo[CCHCH2CHCHCHCH2CH]* + H*", "values": "as above"}, {"step": "cyclo[CCHCH2CHCHCHCH2CH]* → cyclo[CCCH2CHCHCHCH2CH]* + H*", "values": "as above"}, {"step": "cyclo[CCCH2CHCHCHCH2CH]* → cyclo[CCCH2CHCHCCH2CH]* + H*", "values": "as above"}, {"step": "cyclo[CCCH2CHCHCCH2CH]* → cyclo[CCCH2CHCHCCHCH]* + H*", "values": "as above"}, {"step": "cyclo[CCCH2CHCHCCHCH]* → cyclo[CCCHCHCCHCHCH]* + H*", "values": "as above"}, {"step": "cyclo[CCCHCHCCHCHCH]* → CCHCHCHCCHCHC*", "values": "as above"}, {"step": "cyclo[C(CHCH3)CHCHCHCH]* → cyclo[C(CHCH2)CHCHCHCH]* + H*", "values": "as above"}, {"step": "cyclo[C(CHCH2)CHCHCHCH]* → cyclo[C(CHCH)CHCHCHCH]* + H*", "values": "as above"}, {"step": "cyclo[C(CHCH)CHCHCHCH]* → cyclo[C(CHC)CHCHCHCH]* + H*", "values": "as above"}, {"step": "CCHCHCHCCHCHC* → CHCHCHC* + CCHCHC*", "values": "as above"}, {"step": "cyclo[C(CHC)CHCHCHCH]* → CHCHCHC(CH)CHC*", "rev-vdW-DF2": [0.55, 1.17, 0.9, 3.0, 4.5], "r²SCAN+rVV10": [0.51, 1.19, 0.7, 2.8, 4.3], "optB88-vdW": [0.66, 1.26, -0.1, 2.2, 3.8], "RPBE": [0.67, 1.26, -0.1, 2.2, 3.8], "bonds_at_the_saddle": "C–C 1.99 Å", "log10_prefactor": 13.3}, {"step": "CHCHCHC(CH)CHC* → CCHCHC(CH)CHC* + H*", "rev-vdW-DF2": [-0.14, 0.44, 9.7, 10.4, 10.8], "r²SCAN+rVV10": [-0.21, 0.41, 10.0, 10.6, 11.0], "optB88-vdW": [-0.07, 0.51, 9.0, 9.8, 10.3], "RPBE": [-0.1, 0.49, 9.2, 9.9, 10.5], "bonds_at_the_saddle": "C–H 1.59 Å", "log10_prefactor": 14.2}, {"step": "CCHCHC(CH)CHC* → CCHCHC(C)CHC* + H*", "rev-vdW-DF2": [-0.15, 0.42, 10.3, 10.9, 11.3], "r²SCAN+rVV10": [-0.17, 0.44, 10.0, 10.7, 11.1], "optB88-vdW": [-0.15, 0.42, 10.2, 10.8, 11.3], "RPBE": [-0.29, 0.3, 11.5, 11.9, 12.2], "bonds_at_the_saddle": "C–H 1.59 Å", "log10_prefactor": 14.6}, {"step": "CHCHCHC* → CCHCHC* + H*", "values": "as above"}, {"step": "2 H* → H2*, with no saddle by assumption", "times": "7", "note": "Many starts of H2* fell apart as they relaxed on the learned potential PET-MAD, so the simulation lets it split and rejoin with no saddle, beside any path that has one. DFT didn't test that.", "reaction_energy_eV": {"rev-vdW-DF2": 0.57, "r²SCAN+rVV10": 0.62, "optB88-vdW": 0.53, "RPBE": 0.53}}, {"step": "H2* → H2(g)", "times": "7", "rev-vdW-DF2": [0.47, 0.47, 9.4, 10.2, 10.7], "r²SCAN+rVV10": [0.65, 0.65, 7.4, 8.6, 9.3], "optB88-vdW": [0.39, 0.39, 10.3, 10.9, 11.3], "RPBE": [0.22, 0.22, 12.0, 12.3, 12.6], "log10_prefactor": 14.3}, {"step": "Rh* → Rh(s)", "values": "as above"}]}, "by_thermodynamics": {"about": "Each reactant's most favourable overall reaction by itself or with the film, whatever its rate, among the calculated solids and this network's gases, by rev-vdW-DF2's free energy at 300 °C.", "Rh(EtCp)(cod)": {"reaction": "Rh(EtCp)(cod)(g) → Rh(s) + 39/4 C(s) + 21/4 CH4(g)", "electronic energy, and free energy at 200, 300 and 400 °C with each gas at 1 bar, in eV": {"rev-vdW-DF2": [-5.4, -8.44, -9.0, -9.54], "r²SCAN+rVV10": [-5.55, -8.59, -9.15, -9.69], "optB88-vdW": [-5.59, -8.63, -9.19, -9.73], "RPBE": [-4.87, -7.9, -8.46, -9.0]}, "agreement": "The functionals agree on the sign at 300 °C, where they differ by up to 0.73 eV, or 8% of its mean size."}, "CH3CH2OH": {"reaction": "CH3CH2OH(g) → 1/2 CO2(g) + 3/2 CH4(g)", "electronic energy, and free energy at 200, 300 and 400 °C with each gas at 1 bar, in eV": {"rev-vdW-DF2": [-0.68, -1.36, -1.48, -1.6], "r²SCAN+rVV10": [-0.68, -1.36, -1.48, -1.6], "optB88-vdW": [-0.71, -1.4, -1.52, -1.63], "RPBE": [-0.92, -1.61, -1.72, -1.84]}, "agreement": "The functionals agree on the sign at 300 °C, where they differ by up to 0.24 eV, or 15% of its mean size."}}, "decomposition_in_the_gas": {"method": "Single points in Gaussian bases in our DFT code, on PBE0-D3(BJ) structures, for the single steps that a search with the learned potential OrbMol-v2 found likeliest. Saddles have transition-state theory's rates, and bonds that break without one a ceiling, from rejoining at every collision. The rates are for 10 Pa of the vapour in 100 Pa of N2, and are forward ones alone, so less is lost where the products rejoin. Surfaces, chains and routes of several steps aren't counted, and can be far faster. Against 5 measured rates of silanes' and aluminium alkyls' eliminations at high pressure, the rates were off by a mean factor of 18.1 in ωB97M-V, 19.8 in PBE0-D3(BJ) and 86.0 in r²SCAN-D4. As free-energy barriers, in ωB97M-V, 8 differences between them of over 0.2 eV (0.68 on average) were 29% off, and 100% had the right sign. So ωB97M-V missed our pass mark (tenfold, with differences under 50% off and 85% right in sign). No transition metal's rate was checked, nor the slowing at low pressure. These rates aren't in the simulation.", "Rh(EtCp)(cod)": {"fastest_at_400_°C": "Rh(EtCp)(cod) → Rh(EtCp) + cod", "doubts": ["A cyclic diene can pass its hydrogens to the metal and on to another ligand, or lose them as H2, in several steps, which the total lacks.", "Some of these results are doubtful; see the notes after them."], "log10 of a ceiling on the calculated channels' forward rate per second at 200, 300 and 400 °C": {"ωB97M-V": [-15.5, -9.0, -4.5], "PBE0-D3(BJ)": [-16.2, -10.0, -5.5], "r²SCAN-D4": [-12.9, -7.2, -3.3], "ωB97M(2)": [-18.1, -11.7, -7.0]}, "notes_on_the_results": {"doubts": ["The fastest channel, Rh(EtCp)(cod) → Rh(EtCp) + cod, needs a change of spin, so its real rate may be lower by many powers of ten.", "ωB97M-V's energy of Rh(EtCp)(cod) → Rh(EtCp) + cod is 54 kJ/mol below CCSD(T)'s 402 (both electronic), so the main value is unsure."]}}, "CH3CH2OH": {"fastest_at_400_°C": "CH3CH2OH → C2H4 + H2O", "log10 of the calculated channels' forward rate per second at 200, 300 and 400 °C": {"ωB97M-V": [-16.4, -11.2, -7.5], "PBE0-D3(BJ)": [-16.1, -10.9, -7.2], "r²SCAN-D4": [-14.7, -9.7, -6.2], "ωB97M(2)": [-16.9, -11.6, -7.8], "CCSD(T)": [-17.1, -11.8, -7.9]}}}}, "simulated_growth": {"about": "Simulated every 25 °C. Growth is the metal's atoms a nm² in the last cycle, and counts from 0.15. It's unlimited, as in chemical vapour deposition, if it's over 30 or if a dose of the precursor by itself still deposits over a quarter as much after 200 to 1,900 s of it, on the shared steps, which lack any traps or routes that this cycle's add. That deposit may then still be changing, by tenfold or more. What one reactant deposits otherwise is named at about that share, and etching is a net loss of the metal. Such rates assume an endless supply of gas. Self-limited growth needn't be saturated, since the cycle may clear the residues that stop a reactant by itself. A window is where growth is self-limited, the metal's share of the deposit is within 9 at.% of the film's, the precursor doesn't go on depositing with its residues, and no foreign solid is named. One is named only if it's favoured at the end of every dose (in unlimited growth, of the precursor's), among the elements and the incomplete set of compounds, nearly all binary, that were calculated. The face also has to hold over one atom a nm² of each of its foreign elements, even if only in whole ligands, so a solid may be favoured within a window too. Of several, the one that gains most for each of its atoms is named, though another may be more stable. Where the cycles swing, and no solid passes that test in all of them, one that passes it in over half of them is named. All four functionals put every checked deposition from a halide, a carbonyl or RuO4 too far uphill, by about half of its enthalpy's mean size, so a lack of growth, or etching, may be false even where they agree.", "doubt": "The precursor's carbon has no sink in the model's main runs, so any that stays shuts the face, and limits the growth by assumption. A lack of deposition by the precursor alone, or a window's upper end, is therefore no sign that it's stable. In the other limit, if its carbon can also become graphite with no barrier, which may be too easy, the precursor alone first goes on depositing at 325 °C in rev-vdW-DF2. Only bare C atoms and chains become graphite, so any other fragments can jam the face, and delay that by over 100 K.", "rev-vdW-DF2": {"outcomes": {"50 to 650 °C": "no growth of Rh, with solid C favoured"}, "°C": [100, 150, 200, 250, 300, 350, 400], "Rh in a cycle": [0, 0, 0, 0, 0, 0, 0], "Rh from the precursor alone, with no sink for its carbon": [0, 0, 0, 0, 0, 0, 0], "Rh from the precursor alone, if its residues can form solids, and its carbon graphite, with no barrier": [0, 0, 0, 0.0077, 0, 1.5, 2.5], "where_the_layer_swings_from_cycle_to_cycle_so_that_the_last_ones'_mean_is_given": "650 °C", "C left in broken ligands by its first dose": [17, 21, 21, 20, 20, 19, 19], "at_400_°C_where_the_cycles_give_no_growth": {"left_on_each_nm2": {"CCHCHC(C)CHC*": 2.5, "CCHCHC*": 0.32}, "most_limiting_step": "The face is still slowly filling with C, of which the doses remove less than they bring."}}, "r²SCAN+rVV10": {"outcomes": {"50 to 650 °C": "no growth of Rh, with solid C favoured"}, "°C": [100, 150, 200, 250, 300, 350, 400], "Rh in a cycle": [0, 0, 0, 0, 0, 0, 0], "Rh from the precursor alone, with no sink for its carbon": [0, 0, 0, 0, 0, 0, 0], "Rh from the precursor alone, if its residues can form solids, and its carbon graphite, with no barrier": [0, 0, 0, 0, 0, 1.1, 2.0], "C left in broken ligands by its first dose": [17, 22, 22, 21, 20, 20, 19], "at_400_°C_where_the_cycles_give_no_growth": {"left_on_each_nm2": {"CCHCHC(C)CHC*": 1.7, "CCHCHC*": 1.1, "CCHCHCHC*": 0.58}, "most_limiting_step": "The face is still slowly filling with C, of which the doses remove less than they bring."}}, "optB88-vdW": {"outcomes": {"50 to 650 °C": "no growth of Rh, with solid C favoured"}, "°C": [100, 150, 200, 250, 300, 350, 400], "Rh in a cycle": [0, 0, 0, 0, 0, 0, 0], "Rh from the precursor alone, with no sink for its carbon": [0.017, 0, 0, 0, 0, 0, 0], "Rh from the precursor alone, if its residues can form solids, and its carbon graphite, with no barrier": [0.017, 0, 0, 0, 0, 1.3, 2.7], "C left in broken ligands by its first dose": [17, 19, 21, 20, 20, 19, 19], "at_400_°C_where_the_cycles_give_no_growth": {"left_on_each_nm2": {"CCHCHC(C)CHC*": 2.6, "CCHCHC*": 0.097}, "most_limiting_step": "None was found within a few cycles, but making C2H2* → C2H2(g) ten times faster both ways helps later. Over the last 20 of 200 more cycles the mean growth is 6.7e-05 with that haste, and 2.8e-05 without. No other step was followed so long."}}, "RPBE": {"outcomes": {"50 to 375 °C": "no growth of Rh", "400 to 650 °C": "no growth of Rh, with solid C favoured"}, "°C": [100, 150, 200, 250, 300, 350, 400], "Rh in a cycle": [0, 0, 0, 0, 0, 0, 0], "Rh from the precursor alone, with no sink for its carbon": [0, 0, 0, 0, 0, 0, 0], "Rh from the precursor alone, if its residues can form solids, and its carbon graphite, with no barrier": [0, 0, 0, 0, 0, 0, 0], "C left in broken ligands by its first dose": [0, 0, 0, 0, 0, 0, 0], "at_400_°C_where_the_cycles_give_no_growth": {"left_on_each_nm2": {"C*": 1.1}, "most_limiting_step": "The face is still slowly filling with C, of which the doses remove less than they bring."}}, "rev-vdW-DF2, if every adsorbate crowds every other": {"50 to 650 °C": "no growth of Rh, with solid C favoured"}}, "one_simulated_cycle": {"about": "Cycle 100 of rev-vdW-DF2's simulation at 400 °C, on each nm². Only the largest amounts are given.", "doses": [{"dose": "Rh(EtCp)(cod)", "gases_given_off_less_taken_up": {}, "left_after_its_purge": {"CCHCHC(C)CHC*": 2.5, "CCHCHC*": 0.3}}, {"dose": "CH3CH2OH", "gases_given_off_less_taken_up": {"H2(g)": 0.037, "CH3CH2OH(g)": -0.026, "CH2CO(g)": 0.013, "CH3CHO(g)": 0.012}, "left_after_its_purge": {"CCHCHC(C)CHC*": 2.5, "CCHCHC*": 0.32}}]}, "simulated_window_up_to_400_°C": {"rev-vdW-DF2": "none", "r²SCAN+rVV10": "none", "optB88-vdW": "none", "RPBE": "none", "agreement": "No functional has one.", "rev-vdW-DF2, if every adsorbate crowds every other": "none"}}